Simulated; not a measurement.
{"formula": "MnSn2I6", "space_group": "P-31m", "property": "magnetic ordering temperature, exchange couplings and magnons", "method": {"name": "r²SCAN+U+rVV10 (U = 1.7 eV on Mn) fit to collinear orders' energies, with a classical Monte Carlo", "program": "The DFT code and UppASD 6.0.2", "known_error": "On oxides and fluorides with a U it was mostly too low, and came within a quarter of the measured ordering temperature for 7 of 9 in our first test but only 1 of 11 in a second, where it gave 0.1 to 2 times the measured one, and it was far too high for a ferromagnetic iodide."}, "notes": ["These values belong to the calculated collinear order, which may well not be the real one, and another order would have others.", "The couplings are from the energies of collinear orders, with the relaxed crystal held. 10 runs were made, in cells of up to 36 atoms. The k-meshes have 9 to 18 points.", "The Curie–Weiss temperature is much rougher than an ordering temperature, and can have the wrong sign where couplings compete.", "With the same couplings, quantum spins S would have mean-field and Curie–Weiss temperatures (S + 1)/S times as large as these classical ones.", "With a U the couplings and magnons may still be too strong. Classical spins order too low, which can hide that in the temperature.", "The values leave out spin–orbit coupling.", "The remaining notes are on the crystal's structure and ground state.", "In our tests on five chlorides and bromides, the gap in r²SCAN with a U was up to 1.5 eV too narrow.", "With spin–orbit coupling a gap in r²SCAN+U+rVV10 is usually too narrow, so it needn't be nearer the real one than the gap without.", "r²SCAN+U+rVV10 can choose the wrong magnetic order, or give one to a crystal that really has none."], "caution": "Some of these results are doubtful; see the notes after them.", "structure": {"cell": {"a": 7.619, "c": 6.951}, "sites": [["Mn", "1a", 0, 0, 0], ["Sn", "2c", "1/3", "2/3", 0], ["I", "6k", 0.3101, 0, 0.2536]], "relaxed_in": "r²SCAN+U+rVV10 (U = 1.7 eV on Mn)", "starting_structure": "a calculated one from the Alexandria database"}, "values": {"neel_temperature_K": null}, "ground_state": {"method": "r²SCAN+U+rVV10", "program": "dft", "energy_above_hull_meV_per_atom": 10, "magnetic_order": "antiferromagnetic"}, "notes_on_the_results": {"notes": ["The fit is too poor for any of the figures below to be given as a value. Such a misfit comes from couplings of more than two spins, from orbitals that are filled differently in different orders, or from longer couplings than could be fitted.", "They are fitted to E = −Σ J e·e over pairs of unit vectors, so a positive J favours parallel spins. There are 2 couplings, out to 7.6 Å, which take in those of longer bonds. The fit misses the energies by 0.10 meV per spin, where those energies span 0.72 meV per spin. The spins are Mn 5.0 μB, by the orders' net moments.", "The chief couplings in meV, each with the first atom's number of such neighbours and how their spins lie: Mn–Mn −0.22 (2 at 6.95 Å, opposed), −0.06 (6 at 7.62 Å, 67% opposed).", "All of one atom's couplings add up to: Mn +0.57 meV. In such a sum each counts as positive where it favours this order. In the model, parallel spins lie 0.70 meV per spin above this order, with the structure held.", "Cooled in UppASD, the model ends in a spiral or canted state, 0.03 meV per spin below this order. That gain is 9.8% of the cooled state's energy. In that state the Mn–Mn pairs at 7.62 Å that are parallel in this order have a mean cosine of −0.50, and the Mn–Mn pairs at 7.62 Å that are opposed in this order have a mean cosine of −0.50. The gain is under twice what the fit misses its own energies by, so it doesn't show which state is really lower.", "In a classical Monte Carlo (UppASD) the cooled state orders at 1.3 K, against 2.5 K in mean field. That state isn't the collinear order that was calculated. The Curie–Weiss temperature is −3.2 K for these classical spins.", "The remaining notes are on the crystal's structure and ground state.", "The ground state's band edges weren't searched for again with spin–orbit coupling, so its gap with that may be too wide."]}, "run_times": {"this_property": ["r²SCAN+U+rVV10 single point, 8 runs (spin-polarised): from 13 s (18 atoms, 18 k-points) to 37 s (36 atoms, 9 k-points) on 16 vCPUs (Intel Xeon), summing to 3.2 min.", "r²SCAN+U+rVV10 single point, 2 runs (18 atoms, 18 k-points, spin-polarised): 25 to 31 s each on 4 vCPUs (Intel Xeon).", "UppASD, classical Heisenberg Monte Carlo temperature scan with the model's ground state (2 spins and 8 couplings per cell, supercells of some thousands of spins): 15 s on 16 vCPUs (Intel Xeon).", "Together these used 59 vCPU-minutes."]}}